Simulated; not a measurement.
{"what": "Modifying a surface, as before an etch: added HBr, on bare rutile SnO₂(110)", "coverage": "9 HBr molecules in the cell, which is 7.0 per nm², or 3/2 for each (1×1) cell of the unreconstructed face", "series": "The coverage changes, through 1, 2, 3, 4, 6 and 9 in the cell.", "method": "Plane-wave PAW DFT in our DFT code, with a smooth cutoff centred on 570 eV, a Γ-centred 2×2 mesh, a dipole correction, and Gaussian smearing of 0.02 eV, extrapolated to zero. Slabs and gases were relaxed in r²SCAN+rVV10. RPBE, rev-vdW-DF2 and HSE06 are single points on the r²SCAN+rVV10 structures and lattice, and of those only rev-vdW-DF2 has dispersion. The cell keeps the untreated lattice, so a modified layer can be strained. Energies have no zero-point, thermal or spin–orbit terms, and none is a barrier. Each slab's energy had a search for lower electronic states, spin-polarised ones included (a lighter one in HSE06). Each gas is the lowest of a few shapes, in each functional's own lowest spin, which needn't be the measured ground state.", "starting_surface": "Sn₄₈O₉₆, over 128.8 Å². The slab was cut from the bulk crystal, with 4 trilayers, of which the lowest 2 are held. Its back is bare and relaxed. Binding on this face changes with the number of layers. On the bare slab, split water is bound about 0.1 eV (6%) more weakly than with five or six.", "search": "Basin hopping with short anneals, on the learned potentials PET-MAD-XS and PET-MAD-S (1.6), which have no spin, tried 22,601 structures, with the added atoms on the surface, in its bonds and beneath it. From the lowest, 200 more were tried on another learned potential. In at least one round the lowest there didn't count, as part of its layer had come off or stood too high. The lowest structures with other added elements were also tried here, first on a learned potential. The surface's own atoms could move, but none was added or lost. A structure didn't count if a molecule had come off (but for a hydride that hydrogen bonds hold), if two like added atoms had bonded, if one lay among the held atoms, or if it stood over 6 Å above the starting top. DFT calculated 21 of them and relaxed 16, with PET-MAD-S choosing the optimiser's steps. The lowest in this cell needn't be the real surface's form, nor one that it can reach.", "known_errors": "This surface's values haven't been checked against measurements. On elemental metals, r²SCAN+rVV10 overbound 14 measured adatoms by a mean 12% of their bonds (0.41 eV), and RPBE erred by 5%. Against nine measured enthalpies of reactions among main-group gases, the bare electronic energies were off by a mean 2% (0.16 eV) in r²SCAN+rVV10, 8% in RPBE, 5% in rev-vdW-DF2 and 2% in HSE06. Against four of tungsten's fluorides, which also lack spin–orbit coupling, r²SCAN+rVV10 overbound by a mean 7% (0.9 eV). Removal energies haven't been checked against measurements, and aren't etch rates. They can jump by several eV between coverages, with how well the hole heals. Of about 1,600 whose remaining atoms another calculation also reached, a fifth were over 10% lower with the rest in its lowest known form. RPBE's removal energies can be far below the others'. In one test each on Si, TiN and HfO₂, relaxing the slabs in RPBE at its own volume raised them by 1, 5 and 19% (up to 0.65 eV), which closed under a fifth of that difference. A second search, twice as hard and from another seed, ended over 0.05 eV a cell above or below the first in 3 of 78 plain overlayers, and in 33 of 76 rebuilt layers. Those 33 differed by a median 3% of the mean reaction energy (0.04 eV), and four by over 10%. On the same structures and one k-point, VASP differed from our DFT code by a mean 0.7% in both 173 reaction energies (0.01 eV) and 100 removal energies (0.03 eV). Lower structures can still have been missed. A rebuilt layer's shift of levels depends on the structure that its search ended in, which all the methods share. In 76 such layers a second search moved it by a mean 22% (0.24 eV) in r²SCAN+rVV10, and by up to 2 eV, with a change of sign. It moved 78 plain overlayers' shifts by a mean 4%, and seven of those by 0.05 to 0.5 eV.", "doubts": ["Some of these results are doubtful; see the notes after them."], "lowest_structure_in_r²SCAN+rVV10": "Back bonds broken in the cell: 6. Added atoms that lie beneath a neighbour, other than H on N, O or a halogen: 0. Still whole: 0 of the 9 HBr. New bonds among the surface's own atoms: 3 Sn–O. Formed, and still on the surface: 3 H₂O (3 bonded to an atom of the surface).", "reaction_energies_eV (negative is downhill)": [{"reaction": "HBr(g) → HBr(surface, split or whole)", "mean_from_the_starting_surface": {"r²SCAN+rVV10": -1.64, "RPBE": -0.75, "rev-vdW-DF2": -1.4, "HSE06": -1.29}, "methods_on_its_sign": "they agree", "mean_from_6_to_9_in_the_cell": {"r²SCAN+rVV10": -0.62, "RPBE": 0.07, "rev-vdW-DF2": -0.46, "HSE06": -0.32}}], "taking_off_an_atom": {"about": "The energy to take one atom of the surface into the gas, alone or with ligands from within 5 Å. PET-MAD-S ranked up to 12 unlike atoms that have enough within that reach, mostly with only their own and the nearest others, and DFT relaxed what the easiest of those left behind. That had no further search, so each value is an upper bound on its reaction's energy in this cell. A lone atom was taken from a modified site. Bonds and moves are net changes, since a like atom can drop into the hole. Only these products were tried.", "from_this_surface": [{"leaves_as": "SnBr₄(g)", "its_unpaired_electrons_in_r²SCAN+rVV10": 0, "energy_eV": {"r²SCAN+rVV10": 3.44, "RPBE": -0.68, "rev-vdW-DF2": 2.42, "HSE06": 1.53}, "methods_on_the_sign": "they disagree, though the two with dispersion agree", "bonds_cut": {"Sn–O": 5, "Sn–Br": 3}, "its_ligands": "It had 1 of its 4 ligands, but by the net change it left 1 of those behind, and took 4 from other atoms.", "atoms_tried": 3, "largest_move_of_the_rest_Å": 2.04}, {"leaves_as": "H₂O(g)", "its_unpaired_electrons_in_r²SCAN+rVV10": 0, "energy_eV": {"r²SCAN+rVV10": 0.63, "RPBE": 0.23, "rev-vdW-DF2": 0.55, "HSE06": 0.38}, "methods_on_the_sign": "they agree", "bonds_cut": {"Sn–O": 1}, "net_bonds_gained_by_the_rest": {"Sn–Br": 1}, "its_ligands": "It had 2 of its 2 ligands already.", "atoms_tried": 6, "largest_move_of_the_rest_Å": 2.34, "doubts": ["Some of these results are doubtful; see the notes after them."], "notes_on_the_results": {"doubts": ["It has little or no gap in r²SCAN+rVV10, and the mesh was chosen for a slab with one."]}}]}, "the_modified_layer": {"about": "All in r²SCAN+rVV10, as means over each group. For the surface's own atoms, two numbers are the values before and after the modification. Bonds are judged by distance. A back bond joins two of the starting surface's atoms, other than H and terminal groups, and counts as broken once it's 25% longer or another atom has gone into it. ICOHP (more negative for a stronger covalent bond, and not a bond energy) and the bond order ICOBI come from our DFT code's own, still provisional projection, and compare only between bonds of the same elements. Bader's charges are left out where their basins are in doubt. Löwdin's depend on the projection, and show only trends.", "added_atoms": [{"atoms": "3 Br, held by hydrogen bonds alone", "Bader_charge_e": -0.6, "Löwdin_charge_e": -0.44}, {"atoms": "3 Br, bonded to 1 Sn", "height_over_those_Å": 2.54, "Bader_charge_e": -0.5, "Löwdin_charge_e": -0.24, "Br–Sn": {"length_Å": 2.548, "ICOHP_eV": -4.69, "ICOBI": 0.71}}, {"atoms": "3 Br, bonded to 2 Sn", "height_over_those_Å": 2.05, "Bader_charge_e": -0.43, "Löwdin_charge_e": -0.03, "Br–Sn": {"length_Å": 2.616, "ICOHP_eV": -3.73, "ICOBI": 0.54}}, {"atoms": "9 H, bonded to 1 O", "height_over_those_Å": 0.64, "Bader_charge_e": 0.6, "Löwdin_charge_e": 0.35, "H–O": {"length_Å": 1.03, "range_Å": [0.99, 1.07], "ICOHP_eV": -7.81, "ICOBI": 0.62}}], "lowest_and_highest_added_atom_over_the_starting_top_Å": [0.69, 2.56], "mean_distance_to_the_nearest_like_added_atom_Å": {"H": 1.84, "Br": 3.64}, "the_surface's_atoms": [{"atoms": "3 O, bonded to 1 H of the added atoms", "rise_Å": -0.1, "Bader_charge_e": [-1.22, -1.29], "change_of_Löwdin_charge_e": 0.09, "back_bonds_an_atom": {"before": 2.0, "kept": 2.0}, "kept_back_bonds": {"to": "Sn", "length_Å": [1.978, 2.019], "ICOHP_eV": [-6.07, -4.91], "ICOBI": [0.688, 0.505]}}, {"atoms": "3 O, bonded to 2 H of the added atoms", "rise_Å": 0.63, "Bader_charge_e": [-1.22, -1.25], "change_of_Löwdin_charge_e": 0.19, "back_bonds_an_atom": {"before": 2.0, "kept": 0.0, "broken": 2.0, "new": {"Sn": 1.0}}}, {"atoms": "9 Sn, bonded to 1 Br of the added atoms", "rise_Å": -0.07, "Bader_charge_e": [2.55, 2.5], "change_of_Löwdin_charge_e": -0.13, "back_bonds_an_atom": {"before": 5.7, "kept": 5.0, "broken": 0.7}, "kept_back_bonds": {"to": "O", "length_Å": [2.081, 2.055], "ICOHP_eV": [-4.54, -4.66], "ICOBI": [0.497, 0.487]}}], "broken_back_bonds_in_the_cell": 6, "held_by_hydrogen_bonds_alone": {"Br⁻": 3}}, "levels_eV": {"about": "The edges are the highest filled and lowest empty levels on the mesh, from the vacuum over the top face. The whole slab's are often states of its untreated back, so the upper half's take only levels with a third or more of their weight above about the starting slab's middle, and can jump by 1 eV or more as a level crosses that share. They are a thin slab's, which may be surface states, and aren't the bulk's ionisation energy or electron affinity.", "edges": {"r²SCAN+rVV10": {"before": {"whole_slab": [-7.85, -6.41], "upper_half": [-7.85, -6.41]}, "after": "little or no gap, with the Fermi level at -7.51"}, "HSE06": {"before": {"whole_slab": [-8.66, -6.23], "upper_half": [-8.66, -6.23]}, "after": {"whole_slab": [-8.06, -7.38], "upper_half": [-8.06, -6.56]}}}, "rise_of_the_vacuum_level_over_the_held_atoms'_potential": {"r²SCAN+rVV10": 1.19, "RPBE": 1.01, "rev-vdW-DF2": 0.74, "HSE06": 1.28}}, "other_structures": {"others_that_r²SCAN+rVV10_relaxed_to_within_0.01_to_0.2_eV_a_cell": 3, "some_with_other_sites_or_bonds (which needn't be the next lowest)": [{"r²SCAN+rVV10_energy_above_this_one_eV_a_cell": 0.09, "added_atoms": "9 H bonded to 1 O; 7 Br bonded to 1 Sn; 1 Br bonded to 1 Sn, with at least one of those over 0.6 Å above it; 1 Br bonded to 2 Sn, with at least one of those over 0.6 Å above it. Broken bonds of the surface's own: 5."}, {"r²SCAN+rVV10_energy_above_this_one_eV_a_cell": 0.11, "added_atoms": "7 H bonded to 1 O; 5 Br bonded to 1 Sn; 2 Br bonded to 1 H; 2 H bonded to 1 Br; 1 Br bonded to 2 Sn; 1 Br held by hydrogen bonds alone. Broken bonds of the surface's own: 2. New ones: 1."}, {"r²SCAN+rVV10_energy_above_this_one_eV_a_cell": 0.88, "added_atoms": "6 Br bonded to 1 Sn; 6 H bonded to 1 O; 3 Br bonded to 1 H; 3 H bonded to 1 Br. Broken bonds of the surface's own: 0."}]}, "structure": {"about": "Relaxed in r²SCAN+rVV10, in Cartesian Å, and without its 102 deepest atoms.", "cell": [[11.709, 0.0, 0.0], [4.018, 10.997, 0.0], [0.0, 0.0, 32.0]], "added": ["Br 12.69 10.26 17.45", "Br 2.21 2.92 17.45", "Br 7.45 6.59 17.45", "H 7.77 0.46 16.12", "H 6.54 7.80 16.12", "H 13.01 4.13 16.12", "Br 9.65 2.95 16.03", "Br 3.18 6.62 16.03", "Br 8.43 10.29 16.03", "H 11.46 4.22 15.82", "H 4.99 7.89 15.82", "H 6.22 0.55 15.82", "H 2.48 2.12 15.79", "H 7.72 5.79 15.79", "H 12.97 9.45 15.79", "Br 0.01 0.00 15.57", "Br 10.49 7.34 15.57", "Br 5.25 3.67 15.57"], "others": ["O 12.32 4.60 15.51", "O 5.85 8.26 15.51", "O 7.08 0.93 15.51", "O 2.64 1.80 14.78", "O 7.89 5.47 14.78", "O 13.13 9.14 14.78", "Sn 1.32 0.94 13.52", "Sn 6.56 4.61 13.52", "Sn 11.81 8.27 13.52", "Sn 3.90 2.75 13.52", "Sn 9.15 6.42 13.52", "Sn 14.39 10.08 13.52", "Sn 9.76 2.78 13.49", "Sn 3.29 6.45 13.49", "Sn 8.54 10.12 13.49", "O 2.74 4.44 13.49", "O 7.99 8.11 13.49", "O 9.21 0.77 13.49", "O 11.83 2.60 13.44", "O 5.37 6.27 13.44", "O 10.61 9.94 13.44", "Sn 12.41 4.59 13.41", "Sn 5.94 8.25 13.41", "Sn 7.17 0.92 13.41", "O 10.36 4.78 13.40", "O 3.90 8.44 13.40", "O 5.12 1.11 13.40", "O 12.93 6.57 13.37", "O 6.47 10.24 13.37", "O 7.69 2.90 13.37", "O 11.68 0.03 12.28", "O 5.21 3.70 12.28", "O 10.46 7.37 12.28", "O 2.61 1.85 12.22", "O 7.85 5.52 12.22", "O 13.09 9.19 12.22", "O 9.78 2.75 11.40", "O 3.32 6.42 11.40", "O 8.56 10.08 11.40", "O 12.42 4.56 11.37", "O 5.95 8.23 11.37", "O 7.18 0.90 11.37"]}, "notes_on_the_results": {"doubts": ["It has little or no gap in r²SCAN+rVV10, and the mesh was chosen for a slab with one."]}, "run_times": ["r²SCAN+rVV10 relaxation of the starting surface in our DFT code, with other functionals' single points (144 atoms): 1,096 s on 16 vCPUs (AMD EPYC).", "r²SCAN+rVV10 relaxations of a gas in our DFT code, with other functionals' single points, 3 runs (2 to 5 atoms): 137 to 800 s each on 8 vCPUs (AMD EPYC).", "relaxations with the treatment undone, on the learned potential PET-MAD-S (1.6): 28 s on 16 vCPUs (Intel Xeon 6975P-C).", "HSE06 single points in our DFT code, from r²SCAN+rVV10's states (144 atoms): 2,772 s on 32 vCPUs (AMD EPYC 9755).", "basin hopping on the learned potentials PET-MAD-XS and PET-MAD-S (1.6), 2 runs (162 atoms): 6,446 to 11,950 s each on 16 vCPUs (Intel Xeon).", "random changes to structures, with no calculation: 10 s on 4 vCPUs (AMD EPYC).", "relaxations with a learned potential, and not DFT, 2 runs (162 atoms): 3 to 38 s each on one shared H100.", "r²SCAN+rVV10 relaxations of a coverage's candidates in our DFT code, with other functionals' single points, 2 runs (162 atoms): 4,682 to 14,993 s each on 16 vCPUs (Intel Xeon).", "r²SCAN+rVV10 relaxations of the surfaces that products leave behind, in our DFT code, with other functionals' single points (159 atoms): 9,049 s on 16 vCPUs (Intel Xeon).", "HSE06 single points in our DFT code, from r²SCAN+rVV10's states (162 atoms): 143 s on one H100."]}